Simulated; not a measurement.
{"formula": "BaEu2ZnO5", "space_group": "Pnma", "property": "relaxed structure and ground state", "method": {"name": "B3LYP", "program": "dft", "in_general": "The crystal is relaxed with density functional theory in a plane-wave PAW code, using B3LYP, a hybrid functional that was fitted to molecules, with a fifth of exact exchange, with spin. DFT starts from a learned potential's guess (PET-MAD or PET-OMat) where that lies near the starting structure, and from the starting structure too where the guess goes far. A few collinear magnetic orders are tried wherever a moment survives, and the relaxation keeps the starting symmetry unless such an order lowers it. All this is at 0 K, for perfectly ordered crystals, without zero-point energy, spin–orbit coupling, a Hubbard U or long-range dispersion forces. Here r²SCAN relaxes each crystal first and searches its magnetic orders. B3LYP then relaxes it again on a coarser k-mesh, and its energy is corrected to the usual mesh by the change that r²SCAN shows between the two. In HSE06, where we tested it, that leaves an error of about 2 meV per atom in an insulator, and up to 20 in a metal. Where both functionals give a crystal no moments and a gap of over 0.15 eV, and r²SCAN shows that the coarser mesh displaces its structure, that is corrected in the same way."}, "notes": ["Eu's 4f electrons are in the valence. Functionals often place such levels poorly, and we haven't tested B3LYP on them."], "caution": "Some of these results are doubtful; see the notes after them.", "structure": {"cell": {"a": 12.64, "b": 5.833, "c": 7.288}, "sites": [["Ba", "4c", 0.1016, 0.25, 0.074], ["Eu", "4c", 0.2092, 0.25, 0.6145], ["Eu", "4c", 0.4263, 0.25, 0.8946], ["Zn", "4c", 0.3523, 0.25, 0.3056], ["O", "4c", 0.4025, 0.25, 0.565], ["O", "8d", 0.0671, 0.5043, 0.6632], ["O", "8d", 0.225, 0.0032, 0.3512]], "relaxed_in": "B3LYP", "starting_structure": "a measured one from the Crystallography Open Database", "before_relaxation": {"space_group": "Pnma", "cell": {"a": 12.536, "b": 5.791, "c": 7.179}, "sites": [["Ba", "4c", 0.0991, 0.25, 0.0762], ["Eu", "4c", 0.2075, 0.25, 0.6182], ["Eu", "4c", 0.4253, 0.25, 0.8977], ["Zn", "4c", 0.3503, 0.25, 0.3092], ["O", "4c", 0.4022, 0.25, 0.5833], ["O", "8d", 0.0632, 0.5052, 0.6662], ["O", "8d", 0.2216, 0.0025, 0.353]]}}, "values": {"volume_Å3_per_atom": 14.92, "density_g_per_cm3": 7.25, "formation_energy_eV_per_atom": -2.707, "band_gap_eV": 3.02, "least_direct_gap_eV": 3.02, "magnetic_order": "antiferromagnetic", "net_spin_moment_μB_per_formula_unit": 0.0, "largest_atomic_spin_moment_μB": 5.91}, "measured": ["Measured at an unlisted temperature: a = 12.536 Å, b = 5.791 Å and c = 7.179 Å (Kaduk et al., Journal of Research of the National Institute of Standards and Technology, 1999; COD 1521348). The relaxed volume is 3.1% larger. In the measured cell, the relaxed fractional coordinates put every atom within 0.14 Å of its measured place."], "notes_on_the_results": {"notes": ["Relaxed BaEu₂ZnO₅: space group Pnma, 36 atoms in the primitive cell, 14.92 Å³ per atom, 7.25 g/cm³", "Neighbours: Ba has 11 O at 2.71 to 3.37 Å and 1 Zn at 3.27 Å. Eu1 has 7 O at 2.36 to 2.47 Å and 1 Zn at 2.89 Å. Eu2 has 7 O at 2.35 to 2.44 Å. Zn has 5 O (1 at 1.99, 2 at 2.04 and 2 at 2.18 Å) and 1 Eu at 2.89 Å [ZnO₅ square pyramid]. O1 has 1 Zn at 1.99 Å, 2 Eu at 2.42 and 2.47 Å and 3 Ba (1 at 2.71 and 2 at 2.92 Å). O2 and O3 have 1 Zn at 2.04 to 2.18 Å, 3 Eu at 2.35 to 2.44 Å and 2 Ba at 2.93 to 3.37 Å. The shortest Eu–Eu distance is 3.42 Å and Ba–Eu 3.61 Å.", "Formation energy: −2.707 eV per atom, from bcc Ba (space group Im-3m), distorted bcc Eu (space group Cmme, antiferromagnetic in the lowest state that our search found in B3LYP), hcp Zn (space group P6_3/mmc) and O₂ molecules.", "A moment of about 6 μB marks Eu as trivalent, or nearly so. The real trivalent ion has no moment in its ground state, since its orbital moment, which is left out here, cancels its spin. Functionals also tend to put its one empty majority-spin 4f level too low, which can make a gap far too narrow.", "Magnetism: antiferromagnetic, with no net moment. Spins are opposed in all of the Eu1–Eu2 pairs at 3.42 Å and in none at 3.58 Å. The pairs that O bridges at over 140° are Eu–O–Eu at 4.78 Å (164°), half opposed. The moments within atomic spheres, whose radii are about 0.4 of each atom's shortest bond and so grow with it, are Eu1 ±5.90, Eu2 ±5.91 μB. r²SCAN searched the magnetic orders from 52 collinear starts, and its best with opposed spins was then relaxed in B3LYP, as were parallel spins. In B3LYP it lies 1.6 meV per Eu below them. In r²SCAN itself, the best order with opposed spins lies 1.1 meV per Eu above parallel spins.", "r²SCAN had relaxed the crystal to 14.47 Å³ per atom.", "Band gap (B3LYP): 3.02 eV, direct. That is in the zone of the magnetic cell, which is twice as large as the crystal's primitive cell and folds its bands. On this structure r²SCAN's gap is 0.42 eV, and direct."], "on_the_method": {"caveats": ["A moment of about 6 μB marks Eu as trivalent, or nearly so. The real trivalent ion has no moment in its ground state, since its orbital moment, which is left out here, cancels its spin. Functionals also tend to put its one empty majority-spin 4f level too low, which can make a gap far too narrow."]}}, "run_times": {"this_calculation": ["The learned potential PET-OMat, first guess at the structure, which DFT may not use (36 atoms): 14 s on 4 vCPUs (AMD EPYC).", "r²SCAN single point, 3 runs (spin-polarised): from 22 s (36 atoms, 4 k-points) to 56 s (36 atoms, 16 k-points) on 4 vCPUs (AMD EPYC), summing to 2.1 min.", "r²SCAN single point, 61 runs (spin-polarised): from 11 s (36 atoms, 24 k-points, light settings) to 2.0 min (72 atoms, 48 k-points) on 16 vCPUs, summing to 29 min.", "r²SCAN relaxation (36 atoms, 40 k-points, spin-polarised, 5 steps): 41 s on 16 vCPUs (AMD EPYC).", "B3LYP single point (36 atoms, 4 k-points, spin-polarised): 43 s on 16 vCPUs (AMD EPYC).", "B3LYP single point, 2 runs (72 atoms, spin-polarised): 68 s (2 k-points) and 2.4 min (4 k-points) on 32 vCPUs.", "PBEsol+U single point, 4 runs (spin-polarised): from 21 s (36 atoms, 6 k-points) to 44 s (72 atoms, 4 k-points) on 4 vCPUs (AMD EPYC), summing to 2.1 min.", "PBEsol+U search for the lowest filling of the orbitals (36 atoms, 6 k-points, spin-polarised, light settings): 6.0 min on 4 vCPUs (AMD EPYC).", "PBEsol+U search for the lowest filling of the orbitals (72 atoms, 4 k-points, spin-polarised, light settings): 4.4 min on 16 vCPUs (AMD EPYC).", "B3LYP single point (36 atoms, 4 k-points, spin-polarised): 3.9 min on 16 vCPUs (AMD EPYC).", "B3LYP single point (72 atoms, 2 k-points, spin-polarised): 12 min on 32 vCPUs (AMD EPYC).", "B3LYP relaxation (72 atoms, 2 k-points, spin-polarised, 6 steps): 4.8 min on 32 vCPUs (Intel Xeon).", "B3LYP relaxation (36 atoms, 4 k-points, spin-polarised, 6 steps): 2.8 min on 16 vCPUs (AMD EPYC).", "r²SCAN single point with band energies, 2 runs (72 atoms, 54 k-points, spin-polarised): 2.9 min (bands at 22 k-points) and 8.4 min (bands at 72 k-points) on 16 vCPUs.", "B3LYP single point with band energies (72 atoms, 4 k-points, bands at 2 k-points, spin-polarised): 2.5 min on 32 vCPUs (Intel Xeon).", "Together these used 27 vCPU-hours."]}}